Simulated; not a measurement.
{"formula": "ScNiSn", "space_group": "P-62m", "property": "relaxed structure and formation energy", "method": {"name": "r²SCAN", "program": "dft", "known_error": "On alloys and other crystals with few anions or none in our tests, it missed measured formation enthalpies by 0.05 eV per atom and volumes by 1.5% on average."}, "notes": ["A learned potential took the relaxation's first steps, and DFT finished it. No distortion of lower symmetry was looked for, except any that an order of spins or orbitals brings, so the crystal may be unstable against one.", "The values with spin–orbit coupling rest on a further run, with no atom moved. All the others leave it out.", "The hull is built from a list of measured and predicted phases of these elements, in the same method. Most of those were relaxed by a learned potential and then loosely by DFT, which in a few left the potential's cell as it was.", "In our tests the cohesive energies of 22 transition metals missed by 0.4 eV per atom on average, and a compound carries its elements' errors in proportion.", "The states at the Fermi level are averaged over about 0.1 eV.", "A label such as Ni1 counts that element's sites, in the structure's order.", "The relaxed crystal is itself among the listed phases, one from the Materials Project.", "r²SCAN puts grey tin, the reference for Sn, about 0.1 eV per atom too far below white tin, the metal (against the real difference in Mehl et al., arXiv:2010.07168). So a metal's formation energy can be about 0.1 eV too high for each Sn atom, as our fit to measured intermetallics also finds, with a wide scatter. That changes its energy above the hull only where elemental Sn is a competing phase."], "values": {"formation_energy_eV_per_atom": -0.647, "energy_above_hull_meV_per_atom": 0, "cohesive_energy_eV_per_atom": 4.63, "band_gap_eV": 0.0, "states_at_fermi_level_per_eV_per_atom": 0.29, "unenhanced_sommerfeld_coefficient_mJ_per_K2_per_mol_of_atoms": 0.68, "density_g_per_cm3": 7.02, "volume_Å3_per_atom": 17.54, "magnetic_order": "none", "formation_energy_with_spin_orbit_eV_per_atom": -0.646, "band_gap_with_spin_orbit_eV": 0.0, "states_at_fermi_level_with_spin_orbit_per_eV_per_atom": 0.29, "dimensions_of_bonding": 3, "is_polar": false, "nearest_neighbours_Å": {"Ni–Sn": 2.62, "Sc–Ni": 2.82}, "neighbours": {"Sc": "5 Ni (4 at 2.82 and 1 at 2.85 Å), 6 Sn (2 at 2.98 and 4 at 3.08 Å) and 2 Sc at 3.53 Å", "Ni1": "6 Sn at 2.62 Å and 3 Sc at 2.85 Å", "Ni2": "3 Sn at 2.65 Å and 6 Sc at 2.82 Å", "Sn": "4 Ni (2 at 2.62 and 2 at 2.65 Å) and 6 Sc (2 at 2.98 and 4 at 3.08 Å)"}, "shortest_distances_of_other_pairs_Å": {"Sn–Sn": 3.37, "Ni–Ni": 3.53}, "lowest_mixture_of_other_formulas": [{"formula": "Sc2Ni3Sn2", "space_group": "R3m", "share_of_atoms": 0.778, "formation_energy_eV_per_atom": -0.606, "structure_is_by_analogy": true}, {"formula": "ScSn", "space_group": "I4_1/amd", "share_of_atoms": 0.222, "formation_energy_eV_per_atom": -0.695, "structure_is_by_analogy": true}], "energy_above_that_mixture_meV_per_atom": -21}, "measured": ["Measured on ScNiSn (Pnma): volume 18.03 Å³/atom (diffraction)."], "structure": {"cell": {"a": 7.188, "c": 3.529}, "sites": [["Sc", "3f", 0.3959, 0, 0], ["Ni", "1a", 0, 0, 0], ["Ni", "2d", "1/3", "2/3", 0.5], ["Sn", "3g", 0.7296, 0, 0.5]], "relaxed_in": "r²SCAN", "before_relaxation": {"source": "a calculated one from the Materials Project", "space_group": "P-62m", "cell": {"a": 7.136, "c": 3.597}, "sites": [["Sc", "3f", 0.3987, 0, 0], ["Ni", "1a", 0, 0, 0], ["Ni", "2d", "1/3", "2/3", 0.5], ["Sn", "3g", 0.7321, 0, 0.5]]}}, "notes_on_the_results": {"notes": ["The formation energy is relative to hcp Sc (ferromagnetic in r²SCAN, unlike the real metal; the moments lower it by about 40 meV per atom), ferromagnetic fcc Ni and grey Sn.", "Another structure of this formula, a measured one (COD 1522179) in space group Pnma, is level with the crystal, and its volume is about 3% larger.", "No lower state came from starting with parallel spins."]}, "run_times": {"relaxation_and_ground_state": ["r²SCAN single point, 5 runs (9 atoms): from 8 s (250 k-points, light settings) to 74 s (250 k-points, spin-polarised, light settings) on 4 vCPUs (AMD EPYC), summing to 2.4 min.", "r²SCAN relaxation (9 atoms, 275 k-points, 7 steps): 76 s on 4 vCPUs (AMD EPYC).", "r²SCAN single point with band energies (9 atoms, 396 k-points, bands at 140 k-points): 12 s on 16 vCPUs (AMD EPYC).", "r²SCAN single point with density of states (9 atoms, 128 k-points, 1,024-point k-mesh for the density of states): 18 s on 4 vCPUs (AMD EPYC).", "r²SCAN+SOC single point with density of states (9 atoms, 128 k-points, 1,024-point k-mesh for the density of states): 46 s on 16 vCPUs (AMD EPYC).", "Together these used 31 vCPU-minutes."]}}